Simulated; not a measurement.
{"defect": "a vacancy of O", "place": "4.3 Å from the electrode's outer plane at interface 2, in the monoclinic HfO₂", "stack": "monoclinic HfO₂(010) between Mo(110) electrodes with 5.6 more O per nm²", "series": ["A vacancy of O (4-fold in the interior), in a stack of monoclinic HfO₂(010) between Mo(110) electrodes with 5.6 more O per nm², by its depth"], "model": "The clean cell has 255 atoms and an area of 107 Å², with sides of 10.6 and 10.2 Å. It repeats the electrode and the oxide with no vacuum, so it's a shorted capacitor with two interfaces, whose outer planes of metal are 21.5 Å apart. The electrode is 5 atomic planes of bcc Mo(110). It's strained by +2.5% and −1.0% in the plane, to fit the oxide, which has r²SCAN's lattice. The oxide has 6 O atoms beyond its formula for each interface. From interface 1 to 2, its planes of 8 cations have 14, 16, 16, 16, 16, 16, 16 and 14 O atoms before, between and after them. The learned potential PET-MAD annealed its faces from 2200 K, with springs that kept the electrode whole and the layers from mixing. r²SCAN took the lowest of 3 such stacks, tried 14 local disturbances on it (none of the last round lowered it by over 0.06 eV), and relaxed its atoms and period. It is one model, and a real interface has many structures.", "method": "Plane-wave PAW DFT, with waves that fade out about a cutoff of 510 eV and end at 561, a shifted 2×2×1 k-mesh and 0.2 eV of Gaussian smearing, extrapolated to none. The meta-GGA r²SCAN and the screened hybrid HSE06 each relaxed all the atoms, and the meta-GGA LAK is a single point on r²SCAN's structures. Each functional's last run had a search for lower electronic states, and a free spin unless a note says otherwise. A hybrid gives the oxide the widest gap of these, and is the least suited to the metal. The learned potential PET-MAD relaxed 11 starts at this site. r²SCAN relaxed 1 of the resulting forms and the unrelaxed site, and then the lowest with its ions moved as for a higher and a lower charge. HSE06 began from r²SCAN's lowest, from any near rival of another charge, from the unrelaxed site, and with those moves if a level lay near the Fermi level. Before r²SCAN's lowest form was chosen, another learned potential relaxed 64 distortions of the best so far, which gave no new form to try. The lattice is the clean stack's. Every formation energy includes r²SCAN's step to a 4×4×1 mesh, which is +0.01 eV. The oxide's band edges are its bulk's in the same functional, lined up by the potential at its inner atoms. The cell is neutral, so any charge on the defect comes from the electrodes, whose Fermi level sets it. Every value is for this cell's 9.4 × 10¹³ defects per cm², with no correction to a lone defect. Inside the oxide that density favours smaller charges, lowers a positive defect's levels and raises a negative one's. No value has vibrations or temperature.", "known_errors": "Against 10 measured barriers for electrons, in stacks with stoichiometric interfaces, HSE06 was 1.34 eV off on average (42% of their size), mostly too low. That failed our check, as it did no better between like cases than predicting no change. Against 8 measured barriers for electrons, in stacks with oxidised interfaces, HSE06 was 0.80 eV off on average (25% of their size), mostly too low. That failed our check, as it did no better between like cases than predicting no change. A defect's shift of the barrier had the measured sign in 9 of 9 cases in HSE06, as a median over sites, though 7 of those medians were under 0.1 eV. No formation energy or size of a shift was checked. Where this model's barriers differ from a real gate's, a defect inside the oxide can take another charge there, and its energy differs by about its charge times that. In r²SCAN, doubling the cell's area (at one k-point) lowered the formation energies of charged defects inside the oxide by 0.07 to 0.21 eV in HfO₂ (four cases, averaging 3.5% of their mean size) and by 0.4 to 0.5 eV in SiO₂ (three, 23%). It moved two in amorphous Al₂O₃ by −0.1 and +0.7 eV, the second of which had rebuilt the small cell's glass, and two at an interface by up to 0.06 eV. A harder search, from other random starts, agreed within 0.02 eV in 22 of 23 sampled cases, and lowered one O vacancy in a glass by 1.4 eV (23%). Both used only PET-MAD. Further starts from another learned potential lowered 5 of 50 cases by over 0.1 eV, by a median of 0.4 eV (19%) and up to 4.8, and the method says whether this case had those. No search annealed, so a lower form can still be missed, above all in a glass.", "notes": ["It's only metastable here: a relaxation in which the vacancy hopped or its surroundings rebonded gave a lower formation energy, of about 4.67 eV in HSE06 and about 4.88 eV in r²SCAN.", "In HSE06, LAK and r²SCAN the program warned that some Bader basins are unstable, as they can be in a metal, so those atoms' charges are less sure."], "conventions": "A formation energy exchanges atoms with O₂ molecules. Edges and peaks count from the Fermi level, and the near atoms' places from the defect, with z rising through the oxide from interface 1 to 2. The barrier runs from the Fermi level to the oxide's conduction edge, and HSE06's is for its own relaxed stack. The bands' shift fades towards a far electrode because the two are shorted. The barrier's shift follows that of the bands back to the nearer interface, and a positive one raises the electrode's effective work function. A peak is one in the density of Kohn–Sham states on the oxide's atoms near the defect, between −5 and +2.8 eV, and isn't a charge transition level. An orbital of both spins that lay wholly on those atoms would count as two states. The energy of moving this site's O atom elsewhere is the vacancy's formation energy plus that of the O in its new place, in a separate cell with r²SCAN's structure, so the two don't interact. A negative scavenging energy means that the electrode's interior would take it. An O that is added at the interface often takes another's site and pushes that one along it or into the oxide, so its energy depends on this model's structure.", "the_site_in_the_clean_stack_in_r²SCAN": [{"atom": "O216", "bonds_angstrom": ["Hf 2.11", "Hf 2.17", "Hf 2.22", "Hf 2.22"], "bader_charge": -1.39}], "formation_energy_eV": {"HSE06": 6.29, "LAK": 6.47, "r²SCAN": 6.54}, "scavenging_energies_eV": {"between the electrode's inner atoms": {"HSE06": 5.78, "LAK": 5.8, "r²SCAN": 5.69}}, "moving_its_O_to_the_nearer_interface_eV": {"HSE06": 2.53, "LAK": 2.67, "r²SCAN": 2.56}, "electron_barrier_of_the_clean_interface_eV": {"HSE06": 1.55, "LAK": 1.36, "r²SCAN": 1.21}, "shift_of_that_barrier_eV": {"HSE06": -0.03, "LAK": 0.0, "r²SCAN": -0.02}, "agreement_of_the_functionals": {"formation_energy": "the same sign in all, with a spread of 0.25 eV, or 4% of its mean size", "shift_of_the_barrier": "within 0.02 eV of zero in some, with a spread of 0.03 eV"}, "relaxed_structure": {"HSE06": {"bonds_angstrom": {"Hf204": {"O188": 2.05, "O212": 2.08, "O201": 2.12, "O195": 2.16, "O198": 2.23, "O221": 2.33}, "Hf232": {"O220": 2.04, "O224": 2.04, "O250": 2.1, "O243": 2.1, "O242": 2.24}, "Hf230": {"O214": 2.03, "O243": 2.08, "O226": 2.09, "O255": 2.12, "O221": 2.24, "O254": 2.31}, "Hf210": {"O226": 2.02, "O202": 2.04, "O198": 2.12, "O215": 2.13, "O220": 2.16, "O194": 2.27}}, "distances_across_the_vacancy_angstrom": {"Hf232–Hf210": {"now": 3.36, "clean": 3.37}, "Hf232–Hf230": {"now": 3.38, "clean": 3.39}, "Hf230–Hf210": {"now": 3.4, "clean": 3.44}, "Hf204–Hf230": {"now": 3.49, "clean": 3.54}, "Hf204–Hf210": {"now": 3.56, "clean": 3.59}, "Hf204–Hf232": {"now": 3.85, "clean": 3.88}}, "largest_move_of_a_host_atom_angstrom": {"within 5 Å": 0.09, "beyond": 0.02}, "near_atoms_angstrom": {"Hf204": [1.26, 0.93, -1.35], "Hf232": [-1.28, 0.84, 1.54], "Hf210": [-1.43, -1.37, -0.99], "Hf230": [1.18, -1.45, 1.2], "O198": [-0.16, -0.43, -2.39], "O243": [0.41, 0.01, 2.47], "O226": [-0.57, -2.38, 0.54], "O220": [-2.57, 0.04, 0.19], "O221": [2.63, -0.03, 0.27], "O224": [-1.18, 2.63, 0.57], "O212": [1.33, 2.63, -0.15], "O214": [2.14, -2.45, -0.28], "O188": [0.35, 1.98, -2.86], "O195": [2.47, -0.46, -2.48], "O200": [-2.27, 1.98, -2.05], "O242": [-2.49, -0.58, 2.78], "O194": [-2.81, -0.44, -2.53], "O255": [0.54, -2.86, 2.64], "O215": [-3.18, -2.39, -0.31], "O202": [-1.44, -3.09, -2.09], "O201": [2.97, 1.96, -2.07], "O250": [-2.16, 2.01, 3.04], "O254": [2.62, -1.75, 2.97]}}, "r²SCAN": {"bonds_angstrom": {"Hf204": {"O188": 2.05, "O212": 2.08, "O201": 2.12, "O195": 2.17, "O198": 2.23, "O221": 2.31}, "Hf232": {"O220": 2.03, "O224": 2.04, "O243": 2.08, "O250": 2.1, "O242": 2.24}, "Hf230": {"O214": 2.03, "O243": 2.08, "O226": 2.09, "O255": 2.12, "O221": 2.24, "O254": 2.29}, "Hf210": {"O226": 2.01, "O202": 2.04, "O198": 2.11, "O215": 2.14, "O220": 2.16, "O194": 2.26}}, "distances_across_the_vacancy_angstrom": {"Hf232–Hf210": {"now": 3.35, "clean": 3.36}, "Hf232–Hf230": {"now": 3.38, "clean": 3.39}, "Hf230–Hf210": {"now": 3.4, "clean": 3.43}, "Hf204–Hf230": {"now": 3.47, "clean": 3.53}, "Hf204–Hf210": {"now": 3.56, "clean": 3.59}, "Hf204–Hf232": {"now": 3.84, "clean": 3.87}}, "largest_move_of_a_host_atom_angstrom": {"within 5 Å": 0.12, "beyond": 0.02}}}, "electrons": {"HSE06": {"oxide_edges_nearest_the_defect_in_the_clean_stack_eV": {"valence": -4.11, "conduction": 1.57}, "those_edges_as_the_layer_of_defects_shifts_them_eV": {"valence": -4.12, "conduction": 1.56}, "peaks_that_it_adds_in_that_gap": [{"eV": -1.16, "state": "filled", "states_on_the_near_atoms": 1.5, "mostly_on": ["Hf204", "Hf230", "Hf232", "Hf210"]}], "bader_electrons_gained_by_the_electrode": 0.02, "bader_charges": {"Hf204": 2.52, "Hf232": 2.49, "Hf230": 2.13, "Hf210": 2.57}, "their_changes_from_the_clean_stack": {"Hf204": -0.25, "Hf232": -0.21, "Hf230": -0.61, "Hf210": -0.2}, "spin_on_the_near_atoms_muB": 0.0, "shift_of_the_oxide's_bands_eV_by_distance_from_that_interface": {"5 Å": -0.01, "9 Å": -0.01, "12 Å": -0.02, "15 Å": -0.01, "17 Å": -0.01}}, "LAK": {"oxide_edges_nearest_the_defect_in_the_clean_stack_eV": {"valence": -3.43, "conduction": 1.37}, "those_edges_as_the_layer_of_defects_shifts_them_eV": {"valence": -3.43, "conduction": 1.37}, "peaks_that_it_adds_in_that_gap": [{"eV": -0.92, "state": "filled", "states_on_the_near_atoms": 1.5, "mostly_on": ["Hf204", "Hf230", "Hf232", "Hf210"]}], "bader_electrons_gained_by_the_electrode": 0.03, "bader_charges": {"Hf204": 2.51, "Hf232": 2.5, "Hf230": 2.1, "Hf210": 2.58}, "their_changes_from_the_clean_stack": {"Hf204": -0.27, "Hf232": -0.21, "Hf230": -0.64, "Hf210": -0.19}, "spin_on_the_near_atoms_muB": 0.0, "shift_of_the_oxide's_bands_eV_by_distance_from_that_interface": {"5 Å": 0.0, "9 Å": 0.0, "12 Å": 0.0, "15 Å": 0.0, "17 Å": 0.0}}, "r²SCAN": {"oxide_edges_nearest_the_defect_in_the_clean_stack_eV": {"valence": -3.36, "conduction": 1.22}, "those_edges_as_the_layer_of_defects_shifts_them_eV": {"valence": -3.37, "conduction": 1.22}, "peaks_that_it_adds_in_that_gap": [{"eV": -0.85, "state": "filled", "states_on_the_near_atoms": 1.5, "mostly_on": ["Hf204", "Hf230", "Hf232", "Hf210"]}], "bader_electrons_gained_by_the_electrode": 0.03, "bader_charges": {"Hf204": 2.45, "Hf232": 2.43, "Hf230": 2.15, "Hf210": 2.51}, "their_changes_from_the_clean_stack": {"Hf204": -0.28, "Hf232": -0.22, "Hf230": -0.55, "Hf210": -0.21}, "spin_on_the_near_atoms_muB": 0.0, "shift_of_the_oxide's_bands_eV_by_distance_from_that_interface": {"5 Å": -0.01, "9 Å": 0.0, "12 Å": -0.01, "15 Å": -0.01, "17 Å": 0.0}}}, "run_times": ["search of the defect's forms with the learned potential PET-MAD, 3 runs (254 to 256 atoms): 164 to 264 s each on 16 vCPUs (Intel Xeon).", "relaxation with r²SCAN, 16 runs (255 to 256 atoms): 154 to 1,318 s each on 16 vCPUs (AMD EPYC, Intel Xeon).", "single point with r²SCAN, 8 runs (254 to 256 atoms): 266 to 1,322 s each on 32 vCPUs (AMD EPYC, Intel Xeon).", "relaxation with r²SCAN, 4 runs (254 atoms): 460 to 1,083 s each on 32 vCPUs (AMD EPYC, Intel Xeon).", "relaxations with a learned potential, and not DFT, 3 runs (254 to 256 atoms): 7 to 12 s each on one shared H100.", "single point with HSE06, 3 runs (254 to 256 atoms): 234 to 310 s each on one H100.", "relaxation with HSE06, 4 runs (254 to 255 atoms): 40 to 203 s each on one H200.", "single point with HSE06, 2 runs (255 to 256 atoms): 215 to 325 s each on one H200.", "single point with LAK, 4 runs (254 to 256 atoms): 1,061 to 1,658 s each on 32 vCPUs (AMD EPYC).", "survey of an interstitial's places with the learned potential PET-MAD, 2 runs (256 atoms): 97 to 112 s each on 16 vCPUs (Intel Xeon).", "single point with PBEsol, 3 runs (255 to 256 atoms): 464 to 727 s each on 32 vCPUs (AMD EPYC)."]}